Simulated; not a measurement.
{"formula": "Ba3In2P4", "space_group": "C2/c", "property": "point defect", "of": {"defect": "In on P's site", "site": ["P", "8f", 0.1162, 0.3253, 0.027]}, "method": {"name": "DD-RSH-CAM supercell at one k-point, with the atoms held where r²SCAN+rVV10 left them after a search in PBEsol, and corrected for its size", "program": "VASP 6.6.1, with our DFT code for the band gap and the permittivities, and pydefect 0.10.1 for the correction"}, "notes": ["Charges from +4 to −2 were calculated, in a supercell of 54 atoms whose images lie 10.9 Å apart. There, at one mean-value k-point, away from Γ, VASP relaxed 26 defect structures with PBEsol, and then, with r²SCAN+rVV10, the best at each charge that the defect held. A relaxation stops, often at its first step in the second functional, once it is predicted to gain under 4 meV more in the first or 8 meV in the second, and that gain is counted. One that runs out of steps may have up to 50 meV left. The size correction (after Kumagai and Oba) uses a static permittivity of 16 to 21 by axis. Of two sites it is on the one that is lowest at a charge of −2, by 0.52 eV in PBEsol. Its other charges were started only there, and on another site its levels may differ.", "The remaining notes are on the crystal's structure and ground state.", "The gap in r²SCAN+rVV10 is typically 20 to 30% too narrow, by our tests."], "caution": "Some of these results are doubtful; see the notes after them.", "structure": {"cell": {"a": 14.012, "b": 10.871, "c": 7.07, "beta": 90.14}, "sites": [["Ba", "4e", 0, 0.0989, 0.25], ["Ba", "8f", 0.1225, 0.3705, 0.5438], ["In", "8f", 0.2037, 0.1224, 0.9158], ["P", "8f", 0.1162, 0.3253, 0.027], ["P", "8f", 0.1581, 0.0854, 0.568]], "relaxed_in": "r²SCAN+rVV10", "starting_structure": "a calculated one from the Materials Project"}, "values": {"host_band_gap_eV": 1.92, "stable_charges": [4, 1, 0, -1, -2], "further_charges_may_be_stable": true, "transition_levels": [{"charges": "+4/+1", "above_valence_band_eV": 0.27, "below_conduction_band_eV": 1.65}, {"charges": "+1/0", "above_valence_band_eV": 0.6, "below_conduction_band_eV": 1.33}, {"charges": "0/-1", "above_valence_band_eV": 0.91, "below_conduction_band_eV": 1.01}, {"charges": "-1/-2", "above_valence_band_eV": 1.68, "below_conduction_band_eV": 0.24}]}, "ground_state": {"method": "r²SCAN+rVV10", "program": "our DFT code", "energy_above_hull_meV_per_atom": 0, "magnetic_order": "none"}, "notes_on_the_results": {"notes": ["VASP then ran DD-RSH-CAM on eight of the defect's structures and on the perfect cell, with the atoms held. Those are the states that were stable in r²SCAN or might become so, and the hybrid hasn't tested any other charge. The valence-band top is the perfect cell's highest level, moved by r²SCAN's step from its k-point to the true top, and the gap of 1.9 eV is DD-RSH-CAM's by our DFT code. DD-RSH-CAM's share of exact exchange falls from 100% at short range to 12% at long range, which is the inverse of the crystal's electronic permittivity, and is half way between at 0.4 Å.", "As the Fermi level rises through the gap, the defect's charge goes from +4 to +1, then 0, then −1, then −2. (+4/+1) lies 0.27 eV above the valence-band top and 1.65 eV below the conduction-band bottom. It takes more than one electron at once (negative U), and there the charge +3 lies 0.20 eV higher and +2 lies 0.05 eV higher. (+1/0) lies 0.60 eV above the valence-band top and 1.33 eV below the conduction-band bottom. (0/−1) lies 0.91 eV above the valence-band top and 1.01 eV below the conduction-band bottom. (−1/−2) lies 1.68 eV above the valence-band top and 0.24 eV below the conduction-band bottom.", "Counting from the valence-band top, the study from r²SCAN+rVV10's energies, in HSE06's gap of 1.8 eV, has (+4/+2) at 0.07 eV; (+2/+1) at 0.13 eV; (+1/0) at 0.46 eV; (0/−1) at 0.79 eV; (−1/−2) at 1.57 eV. That puts (+4/+2) 1.75 eV, (+2/+1) 1.69 eV, (+1/0) 1.36 eV, (0/−1) 1.03 eV and (−1/−2) 0.25 eV below HSE06's conduction-band bottom.", "At a charge of −2, it has 2 In at 2.79 Å and 5 Ba at 3.27 to 3.66 Å, where P had 2 In at 2.62 to 2.64 Å and 5 Ba at 3.31 to 3.69 Å, and lies 0.3 Å off the site. At a charge of −1, with one unpaired electron and 51% of the atoms' spin on one In, it has 2 In at 2.81 Å and 5 Ba at 3.35 to 3.71 Å, where P had 2 In at 2.62 to 2.64 Å and 5 Ba at 3.31 to 3.69 Å. At a charge of 0, with two unpaired electrons and 40% of the atoms' spin on one In, it has 2 In at 2.82 to 2.90 Å and 5 Ba at 3.40 to 3.88 Å, where P had 2 In at 2.62 to 2.64 Å and 5 Ba at 3.31 to 3.69 Å. At a charge of +1, with one unpaired electron and 38% of the atoms' spin on one In, it has 2 In at 2.89 to 2.92 Å and 4 Ba at 3.44 to 3.56 Å, where P had 2 In at 2.62 to 2.64 Å and 5 Ba at 3.31 to 3.69 Å (of which 1 Ba is now 4.29 Å away), and lies 0.4 Å off the site. At a charge of +4, it has 3 P at 2.67 to 3.07 Å, 2 In at 2.87 to 2.93 Å and 2 Ba at 3.37 Å, where P had 2 In at 2.62 to 2.64 Å and 5 Ba at 3.31 to 3.69 Å (of which 3 Ba are now 4.75 to 5.71 Å away), and lies 2.2 Å off the site.", "That near the valence-band top, and at so high a charge, (+4/+1) may not lie in the gap at all, given the error of the correction for the cell's size. That near the conduction-band bottom, and at so high a charge, (−1/−2) may not lie in the gap at all, given the error of the correction for the cell's size.", "No charge more positive than +4 was calculated, though it may reach one, so a level may be missing. Each charge's spin was chosen at a k-point that splits degenerate levels, and in PBEsol unless another came close there, so a higher one may be the true one. At a charge of +4 it has moved so far that it is really an interstitial beside a vacancy. Only the nearest neighbours are listed, so longer bonds may be left out.", "In r²SCAN another spin lay about as low at a charge of +2, +1 and 0. The hybrid wasn't run with that spin, so such a charge may be more stable than it seems here.", "The remaining notes are on the crystal's structure and ground state.", "Learned potentials relaxed some other structures of this formula and put them higher, and DFT didn't calculate them, so one may still be lower."], "on_the_method": {"known_error": "This sort of defect wasn't checked systematically, but donors' levels deeper than 0.1 eV were 0.4 eV from measured ones on average, and anion vacancies' 0.2 eV."}}, "run_times": {"this_property": ["Our DFT code, r²SCAN DFPT permittivity and Born charges with their ground state (18 atoms, 48 k-points, further k-points of its own for the field's response): 3.0 min on 16 vCPUs (AMD EPYC).", "Our DFT code, RPA@r²SCAN dielectric matrix at one q-point with its ground state (18 atoms, 2 k-points, 2,246 empty bands, 100 eV screening cutoff): 99 s on 16 vCPUs (AMD EPYC).", "Our DFT code, DD-RSH-CAM single point (18 atoms, 36 k-points): 2.7 min on 32 vCPUs (Intel Xeon).", "Our DFT code, DD-RSH-CAM's screened stand-in single point with band energies (18 atoms, 36 k-points, bands at 3 k-points): 4.1 min on 32 vCPUs (Intel Xeon).", "Our DFT code, r²SCAN single point (18 atoms, 24 k-points): 9 s on 4 vCPUs (AMD EPYC).", "Our DFT code, r²SCAN single point (18 atoms, 90 k-points): 9 s on 16 vCPUs (AMD EPYC).", "Our DFT code, r²SCAN single point with band energies, 3 runs (18 atoms, 24 k-points): from 9 s (bands at 15 k-points) to 17 s (bands at 58 k-points) on 16 vCPUs (AMD EPYC), summing to 36 s.", "Our DFT code, HSE06 single point with band energies (18 atoms, 30 k-points, bands at 3 k-points): 4.6 min on 32 vCPUs (AMD EPYC).", "Our DFT code, r²SCAN single point with band energies (18 atoms, 36 k-points, bands at 4 k-points): 23 s on 4 vCPUs (AMD EPYC).", "Our DFT code, r²SCAN DFPT Γ-point phonons, permittivity and Born charges with their ground state (18 atoms, 30 k-points, further k-points of its own for the field's response): 2.4 min on 16 vCPUs (AMD EPYC).", "pydefect, finite-size charge corrections, 43 runs: 2 to 4 s each on 4 vCPUs, summing to 1.7 min.", "Its runs, timed or not, include those on the perfect crystal, and the semilocal search for the defect's structures."]}}